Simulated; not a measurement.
{"formula": "Hg7O3Cl2", "space_group": "Pbcm", "property": "electric field gradients and quadrupole couplings", "method": {"name": "r²SCAN", "program": "dft", "known_error": "These runs use's own PAW data, which differ from the ground state's."}, "notes": ["The gradients are for atoms at rest. Vzz is the tensor's principal value of largest size. A coupling is the size of eQVzz/h, for the isotope's tabulated quadrupole moment Q (Stone, IAEA, INDC(NDS)-0833, 2021). A site's number counts its element's sites in the structure's order.", "Spin–orbit coupling is left out, which can move the gradients at and beside Hg. In our tests it moved some heavy elements' by next to nothing, and Bi's in Bi₂Se₃ by over half.", "The remaining notes are on the crystal's structure and ground state.", "The gap in r²SCAN is typically 20 to 30% too narrow, by our tests."], "caution": "Some of these results are doubtful; see the notes after them.", "values": {"sites": {"Hg1": {"Vzz_1e21_V_per_m2": -61.9, "asymmetry": 0.42, "Vzz_axis": "towards a neighbouring O", "isotope": "201Hg", "quadrupole_coupling_size_MHz": 579, "highest_NQR_line_MHz": 298}, "Hg2": {"Vzz_1e21_V_per_m2": -66.6, "asymmetry": 0.02, "Vzz_axis": "along b (towards a neighbouring O)", "isotope": "201Hg", "quadrupole_coupling_size_MHz": 623, "highest_NQR_line_MHz": 312}, "Hg3": {"Vzz_1e21_V_per_m2": -42.6, "asymmetry": 0.96, "Vzz_axis": "along b (towards a neighbouring Hg)", "isotope": "201Hg", "quadrupole_coupling_size_MHz": 399, "highest_NQR_line_MHz": 228}, "Hg4": {"Vzz_1e21_V_per_m2": -44.6, "asymmetry": 0.74, "Vzz_axis": "at 27° to its shortest bond (to O)", "isotope": "201Hg", "quadrupole_coupling_size_MHz": 417, "highest_NQR_line_MHz": 227}, "Hg5": {"Vzz_1e21_V_per_m2": -56.7, "asymmetry": 0.25, "Vzz_axis": "towards a neighbouring O", "isotope": "201Hg", "quadrupole_coupling_size_MHz": 531, "highest_NQR_line_MHz": 268}, "O1": {"Vzz_1e21_V_per_m2": 5.22, "asymmetry": 0.54, "isotope": "17O", "quadrupole_coupling_size_MHz": 3.23, "highest_NQR_line_MHz": 0.922}, "O2": {"Vzz_1e21_V_per_m2": -10.1, "asymmetry": 0.77, "isotope": "17O", "quadrupole_coupling_size_MHz": 6.26, "highest_NQR_line_MHz": 1.72}, "Cl1": {"Vzz_1e21_V_per_m2": 1.81, "asymmetry": 0.62, "isotope": "35Cl", "quadrupole_coupling_size_MHz": 3.58, "highest_NQR_line_MHz": 1.9}, "Cl2": {"Vzz_1e21_V_per_m2": 11.3, "asymmetry": 0.07, "isotope": "35Cl", "quadrupole_coupling_size_MHz": 22.4, "highest_NQR_line_MHz": 11.2}}}, "structure": {"cell": {"a": 6.508, "b": 11.896, "c": 14.097}, "sites": [["Hg", "4a", 0, 0, 0], ["Hg", "4d", 0.1358, 0.0412, 0.25], ["Hg", "4d", 0.1521, 0.2572, 0.25], ["Hg", "8e", 0.324, 0.7091, 0.6304], ["Hg", "8e", 0.4696, 0.1163, 0.0809], ["O", "4d", 0.1453, 0.8661, 0.25], ["O", "8e", 0.2841, 0.5285, 0.5541], ["Cl", "4c", 0.0754, 0.25, 0], ["Cl", "4d", 0.3302, 0.4464, 0.25]], "relaxed_in": "r²SCAN", "starting_structure": "a measured one from the Crystallography Open Database"}, "ground_state": {"method": "r²SCAN", "program": "dft", "energy_above_hull_meV_per_atom": 0, "magnetic_order": "none"}, "notes_on_the_results": {"notes": ["We haven't compared a gradient at Hg1, Hg2, Hg3, Hg4 and Hg5 with measurement, so the known error doesn't cover it.", "Where the asymmetry is near 1, Vzz's sign and axis say little."]}, "run_times": {"this_property": ["r²SCAN single point with electric field gradients (48 atoms, 40 k-points): 2.0 min on 4 vCPUs (Intel Xeon)."]}}